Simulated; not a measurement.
{"formula": "SrCaO2", "space_group": "I4_1/amd", "property": "dielectric response", "method": {"name": "r²SCAN perturbation theory, at 0 K", "program": "dft", "known_error": "In our tests against measurements, in r²SCAN, electronic permittivities of main-group and closed-shell compounds were typically 4% too high (65 crystals), and static ones from 20 to 40 were 16% off (20, mostly measured at room temperature)."}, "notes": ["The indices and the reflectance, at normal incidence, hold well below the gap and above the vibrations, and the polarisability is by Clausius and Mossotti's relation. A single permittivity is a mean over directions, and the single index and the reflectance follow from the mean electronic permittivity. The principal indices are listed lowest first, and the birefringence is their spread.", "Tensors have x along a and y in the plane of a and b, and a Born tensor is that of the atom at its site's listed position, with a row for each direction of the field.", "The listed frequencies are harmonic, at Γ and transverse, with each degenerate set given once. Stability away from Γ wasn't calculated.", "The remaining notes are on the crystal's structure and ground state.", "The gap in r²SCAN is typically 20 to 30% too narrow, by our tests."], "caution": "The crystal's structure or ground state is in some doubt; see the notes after the results.", "values": {"static_permittivity": 20.1, "electronic_permittivity": 3.53, "ionic_permittivity": 16.6, "refractive_index": 1.88, "principal_refractive_indices": [1.877, 1.877, 1.878], "birefringence": 0.001, "reflectance_below_the_gap": 0.093, "electronic_polarisability_Å3_per_formula_unit": 6.77, "static_permittivity_tensor": [[22.3, 0, 0], [0, 22.3, 0], [0, 0, 15.6]], "electronic_permittivity_tensor": [[3.52, 0, 0], [0, 3.52, 0], [0, 0, 3.53]], "born_charges_e": [{"site": "Sr", "mean": 2.44, "tensor": [[2.46, 0, 0], [0, 2.46, 0], [0, 0, 2.39]]}, {"site": "Ca", "mean": 2.31, "tensor": [[2.27, 0, 0], [0, 2.27, 0], [0, 0, 2.39]]}, {"site": "O", "mean": -2.38, "tensor": [[-2.29, 0, 0], [0, -2.45, 0], [0, 0, -2.39]]}], "infrared_active_frequencies_cm-1": [169, 172, 217, 278, 346], "permittivity_that_each_adds": [10.6, 1.4, 0.74, 2.62, 1.16], "other_optical_frequencies_cm-1": [143, 166, 188, 268, 269, 335, 348, 350, 359], "highest_polar_longitudinal_frequency_cm-1": 527}, "structure": {"origin_choice": 2, "cell": {"a": 5, "c": 9.926}, "sites": [["Sr", "4a", 0, 0.75, 0.125], ["Ca", "4b", 0, 0.25, 0.375], ["O", "8e", 0, 0.25, 0.1351]], "relaxed_in": "r²SCAN", "starting_structure": "a calculated one from the Alexandria database"}, "ground_state": {"method": "r²SCAN", "program": "dft", "energy_above_hull_meV_per_atom": 35, "magnetic_order": "none"}, "notes_on_the_results": {"notes": ["Of the 16.6 that the ions add to the mean permittivity, 10.6 comes from the vibration at 169 cm⁻¹ (kinetic energy 69% O and 31% Ca), 2.62 from that at 278 cm⁻¹ (54% O and 46% Ca) and 1.40 from that at 172 cm⁻¹ (45% Sr, 29% Ca and 26% O). The polar vibrations' mean frequency, weighted by what each adds and taken over inverse squares, is 186 cm⁻¹.", "The lowest optical vibration's kinetic energy is 79% Sr and 14% Ca, and the highest one's 92% O.", "The structure's symmetry forbids piezoelectricity.", "The remaining notes are on the crystal's structure and ground state.", "Another structure of this formula, one from Alexandria in space group R-3m, lies 6 meV per atom below the crystal."]}, "run_times": {"this_property": ["r²SCAN DFPT Γ-point phonons, permittivity and Born charges with their ground state (8 atoms, 75 k-points, further k-points of its own for the field's response): 26 s on 4 vCPUs (AMD EPYC)."]}}